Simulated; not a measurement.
{"formula": "ThHfN2Se", "space_group": "P2_1/m", "property": "Bader charges", "method": {"name": "r²SCAN, with Bader's analysis of the density", "program": "our DFT code", "known_error": "In our tests on over 100 crystals, our DFT code's and VASP's mean charges of an element differed by 0.01 e in the median, and by about 0.3 e at most, in perchlorates, where our DFT code's match a calculation with all the electrons."}, "notes": ["A Bader charge is not an oxidation state: in a salt it's usually smaller, and in an alloy it also counts how the atoms share the space.", "Our own script averages the atoms' charges, and gives any maximum of the density on a bond between two like atoms of a non-metal or metalloid to those atoms.", "The values leave out spin–orbit coupling.", "The remaining notes are on the crystal's structure and ground state.", "The gap in r²SCAN is typically 20 to 30% too narrow, by our tests."], "values": {"mean_charges_e": {"Th": 2.44, "Hf": 2.34, "N": -1.75, "Se": -1.28}, "mean_basin_volumes_Å3": {"Th": 20.1, "Hf": 13.0, "N": 15.4, "Se": 38.0}}, "structure": {"cell": {"a": 7.193, "b": 4.138, "c": 7.718, "beta": 117.47}, "sites": [["Th", "2e", 0.2301, 0.25, 0.0512], ["Hf", "2e", 0.6868, 0.25, 0.5553], ["N", "2e", 0.3655, 0.25, 0.4025], ["N", "2e", 0.8627, 0.25, 0.8644], ["Se", "2e", 0.7379, 0.25, 0.2381]], "relaxed_in": "r²SCAN", "starting_structure": "a calculated one from the Alexandria database"}, "ground_state": {"method": "r²SCAN", "program": "our DFT code", "energy_above_hull_meV_per_atom": 44, "magnetic_order": "none"}, "run_times": {"this_property": ["Our DFT code, r²SCAN single point with Bader charges (10 atoms, 180 k-points): 13 s on 4 vCPUs (AMD EPYC)."]}}